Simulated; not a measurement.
{"formula": "In", "space_group": "Fm-3m", "property": "plasma frequency and Fermi velocity", "method": {"name": "r²SCAN", "program": "The DFT code and BoltzTraP2 26.3.1", "known_error": "In our tests on 28 metals, its plasma frequencies missed the measured ones by 13% in the median and were mostly too high, most of all in the magnets Fe and FeSn, at 1.7 and 2.6 times the measured."}, "notes": ["BoltzTraP2 interpolated the bands from 256 irreducible k-points. The sums over the Fermi surface are at 300 K, without spin–orbit coupling. The plasma frequency is Drude's, unscreened. All electrons are taken to have one mean free path λ, which isn't calculated. Correlations that make electrons heavier are left out."], "values": {"plasma_frequency_eV": 10.65, "rms_fermi_velocity_1e5_m_per_s": 15.7, "resistivity_times_mean_free_path_1e-16_ohm_m2": 7.17}, "measured": ["Measured on In (I4/mmm): plasma energy 10.9 eV (unrestricted Drude plus two-Lorentz fit)."], "structure": {"cell": {"a": 4.717}, "sites": [["In", "4a", 0, 0, 0]], "relaxed_in": "r²SCAN", "starting_structure": "a calculated one from the Alexandria database"}, "ground_state": {"method": "r²SCAN", "program": "dft", "energy_above_hull_meV_per_atom": 0, "magnetic_order": "none"}, "notes_on_the_results": {"notes": ["On their own k-mesh, these sums have 0.46 states per eV and atom at the Fermi level.", "The remaining notes are on the crystal's structure and ground state.", "The crystal's relaxation began in space group C2/m with 2 atoms in the primitive cell, and ended within 0.03 Å of the higher symmetry of space group Fm-3m."]}, "run_times": {"this_property": ["r²SCAN single point with band energies, 3 runs (1 atom, 12×12×12 k-mesh): from 5 s (bands at 104 k-points) to 6 s (bands at 256 k-points) on 4 vCPUs (AMD EPYC), summing to 16 s.", "BoltzTraP2, band interpolation and Boltzmann transport, 2 runs (1 atom, 2 bands): 4 s (104 irreducible k-points) and 5 s (256 irreducible k-points) on 4 vCPUs (AMD EPYC).", "Together these used 1.7 vCPU-minutes."]}}